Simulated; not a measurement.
{"molecule": "SiMe(OMe)3", "what": "The cross section and rate for the ionisation of trimethoxy(methyl)silane by electrons, with its polarisability, in the gas", "formula": "C4H12O3Si", "ligands": {"Me": "methyl", "OMe": "methoxo"}, "about": "Each species is calculated as one molecule in vacuum, in its lowest form found. Molecules are chosen to fill series, and some have never been made.", "series": ["The ions of MMe(OMe)3, in the gas", "The ions of Si(OMe)3X, in the gas", "The ions of SiMeX3, in the gas", "The ions of SiMe₄₋ₙ(OMe)ₙ, in the gas", "The ions of SiMe(OMe)ₙ, in the gas"], "method": {"structure": "The lowest form found of the neutral, a singlet, from starts that the learned potential OrbMol-v2 proposed. It was relaxed in ωB97X-D3(BJ), in PySCF.", "cross_section": "The binary-encounter-Bethe (BEB) model of Kim and Rudd (Phys. Rev. A 50, 3954), a formula with no fitted constant, on the binding and kinetic energies of Hartree–Fock orbitals from PySCF 2.15.1. Those are in def2-TZVP. The level with the largest share (90%) of the orbital that ωB97X-D3(BJ)'s ion lacks is moved to ωB97M-V's vertical ionisation energy, as is any that lies above that, and the others keep Hartree–Fock's energies, which are often too deep. The rates depend strongly on those levels, so they're rougher than the peak. It's the total over all the ions that a collision gives, but leaves out excitation followed by autoionisation. Orbitals of like energies are listed together. Atoms beyond Ne have that basis uncontracted, and SBKJC core potentials, after Huo and Kim (Chem. Phys. Lett. 319, 576). Ionisation from those cores is left out.", "on_G₀W₀'s_levels": "The same sum, on ωB97X-D3(BJ)'s orbitals in that basis, with their binding energies from PySCF's G₀W₀ (density-fitted, by analytic continuation), and with no level moved. Each estimates a band of the photoelectron spectrum, without spin–orbit coupling, though beyond about 20 eV a real band often breaks up into satellites. Levels that DFT puts deeper than 40 eV only keep DFT's energies, and are marked so. A level's make-up is Löwdin's, in the free atoms' orbitals.", "dipole_and_polarisability": "ωB97M-V without its VV10 term, in PySCF, with all electrons in x2c-TZVPPall and diffuse functions. The polarisability is the electronic part alone, from the dipole in small static fields."}, "checks_against_measurements": ["On 13 measured peak cross sections of main-group molecules (etchants, CO2 and halides of Si, Ga, Ge and Sn), BEB on Hartree–Fock's levels is off by a mean of 1.54 Å² (20.6%), and it misses the limits that were set beforehand (20% in values, 50% in their differences, and 85% of those with the right sign). Its mean signed error is -9.8%, and its largest is 3.71 Å². Its differences between related molecules are 38% off, and 10 of the 11 that are clearly not zero have the right sign. On those 13, BEB on G₀W₀'s levels is off by 22.7%, and misses the limits too. On 7 more (alcohols, oxides of nitrogen and C2H2), which are too few to judge, the two are off by 12.5% and 20.6%, or 16.1% and 19.5% with a rough value for SiMe4.", "The rates, and the cross sections away from the peak, aren't checked.", "On 240 measured photoelectron bands up to 20 eV, of 50 small closed-shell molecules with no metal (matched in order), G₀W₀ is off by a mean of 0.24 eV (1.6%) and at most 1.0 eV, which passes the limit of 3% that was set beforehand. On 58 measured first bands of closed shells, many with heavy atoms, G₀W₀ is off by a mean of 0.15 eV (1.3%) and at most 0.5 eV, which passes the limit of 3% that was set beforehand. Radicals' aren't checked.", "On 16 measured polarisabilities (of hydrides, halides, three metallocenes and OsO4), ωB97M-V is off by a mean of 0.31 Å³ (3.6%), which passes the limit of 6% that was set beforehand, as do its trends. It had no case like this one, so this counts as unchecked."], "vertical_ionisation_energy_eV": {"ωB97M-V": 10.29, "PBE0-D3(BJ)": 9.81, "r²SCAN-D4": 9.39, "B2GP-PLYP-D3(BJ)": 10.24, "CCSD(T)": 10.54}, "Hartree–Fock_orbitals_[binding_eV,kinetic_eV,electrons]": [[11.8, 46.5, 2, "moved to the ionisation energy"], [12.2, 52.8, 4], [12.8, 49.8, 4], [13.3, 42.1, 2], [13.9, 36.9, 2], [14.9, 26.5, 4], [16.2, 41.5, 4], [16.5, 36.7, 2], [16.8, 41.9, 2], [17.2, 36.3, 4], [18.0, 41.3, 4], [19.5, 41.5, 2], [25.0, 40.8, 6], [25.9, 33.5, 2], [36.3, 70.7, 4], [37.2, 65.3, 2], [306.3, 436.0, 8], [559.0, 794.4, 6]], "BEB_cross_section_Å²": {"12 eV": 0.169, "15 eV": 1.22, "20 eV": 4.58, "30 eV": 10.5, "50 eV": 16.0, "70 eV": 17.6, "100 eV": 17.6, "200 eV": 14.5, "500 eV": 8.75, "1000 eV": 5.36}, "its_peak": {"eV": 84, "Å²": 17.8}, "BEB_rate_coefficient_for_Maxwellian_electrons_m³_per_s": {"kT = 2 eV": {"value": 1.9e-16, "with_the_methods'_highest_and_lowest_ionisation_energies": [1.8e-16, 2.5e-16]}, "kT = 3 eV": {"value": 2e-15, "with_the_methods'_highest_and_lowest_ionisation_energies": [1.9e-15, 2.3e-15]}, "kT = 5 eV": {"value": 1.6e-14, "with_the_methods'_highest_and_lowest_ionisation_energies": [1.6e-14, 1.7e-14]}, "kT = 10 eV": {"value": 1e-13, "with_the_methods'_highest_and_lowest_ionisation_energies": [1e-13, 1e-13]}}, "on_G₀W₀'s_levels": {"G₀W₀_levels_[binding_eV,kinetic_eV,electrons,make-up]": [[10.7, 52.2, 2, "59% O 2p, 24% C 2p"], [10.9, 56.3, 4, "72% O 2p"], [11.5, 53.9, 2, "63% O 2p"], [11.7, 53.0, 2, "61% O 2p"], [12.3, 46.5, 2, "49% O 2p, 22% H 1s"], [13.0, 36.3, 2, "47% C 2p"], [14.2, 27.4, 4, "58% C 2p, 36% H 1s"], [15.1, 39.0, 4, "45% C 2p, 29% O 2p"], [15.3, 34.3, 2, "49% C 2p, 24% H 1s"], [15.5, 41.1, 2, "39% O 2p, 39% C 2p"], [15.9, 34.1, 4, "44% C 2p, 30% O 2p"], [16.6, 41.3, 4, "45% O 2p, 32% C 2p"], [17.9, 41.5, 2, "41% O 2p, 26% C 2p"], [22.4, 42.4, 6, "40% C 2s, 32% H 1s"], [23.0, 34.4, 2, "44% C 2s, 29% H 1s"], [30.9, 70.9, 4, "66% O 2s"], [31.7, 64.7, 2, "63% O 2s"], [280.3, 435.6, 8, "99% C 1s", "DFT's"], [522.6, 793.8, 6, "100% O 1s", "DFT's"]], "BEB_cross_section_Å²": {"12 eV": 0.32, "15 eV": 1.86, "20 eV": 6.07, "30 eV": 12.7, "50 eV": 18.5, "70 eV": 20.0, "100 eV": 19.9, "200 eV": 16.2, "500 eV": 9.67, "1000 eV": 5.9}, "its_peak": {"eV": 80, "Å²": 20.2}, "BEB_rate_coefficient_for_Maxwellian_electrons_m³_per_s": {"kT = 2 eV": 2.8e-16, "kT = 3 eV": 2.8e-15, "kT = 5 eV": 2.1e-14, "kT = 10 eV": 1.2e-13}, "agreement": "Its first level, at 10.72 eV, is 4% above ωB97M-V's vertical ionisation energy. Its peak is 13% above that on Hartree–Fock's levels, and its rate at kT = 3 eV is 40% above theirs."}, "in_ωB97M-V": {"dipole_moment_D": 1.18, "mean_polarisability_Å³": 12.7}, "atoms_in_ωB97X-D3(BJ)_Å": "Si 0.000 0.000 0.000; C 1.084 1.034 -1.086; H 1.227 0.544 -2.061; H 2.073 1.183 -0.625; H 0.639 2.024 -1.267; C 1.671 -1.709 1.230; O 0.619 -1.482 0.310; H 1.866 -2.791 1.274; H 2.601 -1.203 0.912; H 1.405 -1.351 2.238; C -2.463 -0.999 -0.253; O -1.421 -0.195 -0.783; H -2.759 -0.660 0.755; H -3.335 -0.922 -0.920; H -2.154 -2.056 -0.189; C -0.776 1.993 1.615; O -0.220 0.698 1.475; H -1.751 2.073 1.104; H -0.104 2.768 1.206; H -0.925 2.196 2.687", "run_times": ["ωB97X-D3(BJ) relaxations of a neutral species, with its vibrations, and its single points in four functionals and with spin–orbit coupling, and its ions at that structure, its Hartree–Fock orbitals and its dipole in small fields, in PySCF (20 atoms): 854 s on 8 vCPUs (Intel Xeon).", "ωB97X-D3(BJ) single points of a neutral and its cation, with the neutral's Hartree–Fock orbitals and G0W0 levels, in PySCF (20 atoms): 104 s on 8 vCPUs (Intel Xeon)."]}